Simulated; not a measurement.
{"material": "amorphous Ta₇₆Ba₁₇Ti₇ oxide", "family": "optical oxide films and glasses", "design": {"base": "Ta", "second": "Ti", "second_percent": 7, "third": "Ba", "third_percent": 17, "fourth": null, "fourth_percent": 0}, "nominal_atomic_percent": {"Ba": 5.3, "O": 68.85, "Ta": 23.68, "Ti": 2.18}, "method": "One cell of this glass, which learned potentials quenched from the melt and DFT then relaxed. One cell's values scatter about the glass's. Springs kept the hot anions from pairing. So fast a quench leaves more disorder than a real glass has, and the composition may really crystallise or unmix. VASP then calculated the cells in r²SCAN+rVV10 at one k-point, without spin. A cell counts as relaxed if no force is over 0.15 eV/Å. A learned potential proposes how the ions follow a strain or a field, and directions in which it slides are pinned. That can leave one cell's modulus a fifth too high. The moduli are Voigt's averages, an upper bound. Neighbours are counted within 1.32 times the cation's usual distance to its three nearest anions, and their means are over the cations. The mean bond length averages each kind of bond's median. The formation energy is from the elements' crystals and molecules, whose runs had their own cutoff and k-meshes, with no correction. The electrons' responses are plain r²SCAN's. The spectrum is of independent electrons on a finer mesh, with the empty bands raised by HSE06's shift. Tauc's line is fitted where α is 30,000 to 200,000 per cm, and no gap is given where it ends well below the cells' lowest transitions. The index is at 633 nm, from ε∞ in a finite field, with that spectrum's dispersion.", "check_against_measurements": {"summary": "Against measurements on dense films and bulk glasses of oxides and oxynitrides, this method's mean error, and its root-mean-square error in a change, were: density 1% low and 5% (45 cases); Young's modulus 18% low and 21% (29 cases); index 1% high and 3% (34 cases); dielectric constant κ 3% low and 37% (76 cases); Tauc gap 13% low and 23% (31 cases, and 1 with no value). Over amorphous materials of all sorts, they were 1% high and 2% for 50 bond lengths, and 1% high and 13% for 53 coordination numbers. No formation energy or thermal conductivity was compared.", "properties": {"density": {"bar": "met", "least_change_taken_as_resolved": "12%"}, "Young's modulus": {"bar": "missed, with an error in a change of 21% (23% among films), against a bar of 11% and 64% for predicting no change", "least_change_taken_as_resolved": "26%"}, "refractive index": {"bar": "missed, with an error in a change of 4.1% among films, against a bar of 3.5% and 19% for predicting no change", "least_change_taken_as_resolved": "7%"}, "dielectric constant κ": {"bar": "missed, with an error in a change of 37% (45% among films), against a bar of 15% and 90% for predicting no change", "least_change_taken_as_resolved": "57%"}, "Tauc gap": {"bar": "missed, with an error in a change of 23%, against a bar of 9% and 39% for predicting no change", "least_change_taken_as_resolved": "26%"}, "mean bond length": {"bar": "missed, with an error in a change of 2.7% among films, against a bar of 2% and 22% for predicting no change", "least_change_taken_as_resolved": "4%"}, "mean coordination number": {"bar": "missed, with an error in a change of 13% (15% among films), against a bar of 10% and 69% for predicting no change", "least_change_taken_as_resolved": "17%"}}}, "atoms_in_the_cell": {"Ba": 5, "O": 71, "Ta": 24, "Ti": 3}, "density_g_per_cm3": 7.059, "youngs_modulus_gpa": 81.048, "mean_coordination": 6.219, "mean_bond_length_angstrom": 2.163, "formation_energy_ev_per_atom": -3.121, "static_dielectric_constant": 20.392, "refractive_index": 2.055, "tauc_gap_ev": 4.52, "bulk_modulus_gpa": 74.42, "shear_modulus_gpa": 30.735, "electronic_dielectric_constant": 4.062, "hse06_gap_between_levels_at_gamma_ev": 4.687, "failures": [], "structure_from_the_learned_potential": {"cubic_cell_side_angstrom": 11.494, "positions_angstrom": {"Ba": [[2.797, 2.165, 10.5], [6.841, 2.742, 10.083], [7.616, 8.926, 2.086], [7.812, 6.997, 7.56], [1.488, 8.271, 8.445]], "O": [[9.205, 9.085, 5.965], [4.634, 3.533, 9.049], [11.137, 5.102, 3.598], [8.922, 0.296, 5.466], [8.337, 5.801, 2.536], [8.817, 10.236, 0.033], [9.741, 7.752, 3.349], [4.56, 2.254, 5.485], [8.124, 5.379, 9.883], [3.506, 8.195, 4.73], [11.221, 6.278, 9.515], [3.651, 10.066, 6.651], [4.925, 5.624, 4.67], [2.567, 2.064, 7.648], [6.806, 6.963, 0.281], [7.464, 4.023, 0.877], [11.321, 7.442, 5.485], [4.271, 9.065, 9.689], [9.562, 9.564, 8.665], [1.504, 10.828, 8.388], [5.227, 9.551, 3.252], [4.989, 0.676, 2.588], [0.898, 5.569, 7.233], [8.598, 3.02, 3.541], [3.552, 6.801, 7.186], [7.005, 2.483, 5.781], [0.47, 7.101, 1.81], [2.17, 0.692, 5.64], [9.757, 1.376, 1.514], [5.863, 3.195, 3.564], [9.492, 7.12, 0.629], [8.836, 2.863, 7.63], [0.805, 3.97, 10.903], [1.868, 5.794, 4.564], [0.53, 3.048, 2.002], [5.405, 9.424, 0.459], [9.76, 5.031, 6.13], [10.587, 0.583, 7.714], [0.069, 3.199, 8.46], [5.651, 11.303, 5.232], [7.808, 11.16, 7.888], [10.056, 4.701, 0.98], [2.71, 2.776, 3.785], [6.027, 4.872, 7.171], [4.502, 3.734, 0.241], [6.135, 8.474, 5.985], [2.728, 11.049, 3.212], [9.631, 3.059, 10.433], [2.602, 4.989, 2.148], [5.371, 6.439, 9.289], [3.806, 11.458, 0.286], [1.222, 8.451, 10.927], [0.64, 9.452, 3.405], [2.858, 9.035, 1.57], [6.5, 11.407, 10.27], [3.607, 4.337, 6.418], [2.612, 5.336, 9.262], [9.569, 10.461, 3.423], [4.103, 6.779, 0.148], [7.394, 4.791, 4.893], [7.585, 0.732, 3.283], [10.156, 2.342, 5.142], [11.466, 0.759, 3.573], [0.059, 1.344, 11.034], [11.452, 10.373, 0.912], [4.066, 0.271, 9.023], [1.017, 3.64, 5.341], [5.701, 5.397, 2.28], [11.444, 10.409, 5.655], [9.271, 0.607, 10.0], [7.034, 8.716, 9.699]], "Ta": [[8.214, 5.697, 0.148], [4.053, 10.489, 2.025], [3.442, 6.47, 5.367], [8.089, 10.297, 9.669], [10.941, 3.121, 0.363], [8.696, 3.436, 5.593], [10.506, 9.148, 4.471], [2.86, 0.069, 7.539], [10.216, 0.102, 0.235], [2.629, 2.632, 5.819], [5.387, 7.854, 10.683], [4.248, 5.221, 1.216], [4.354, 5.159, 8.31], [10.086, 2.084, 8.737], [10.268, 6.327, 2.223], [0.004, 5.624, 5.597], [4.911, 9.526, 5.249], [5.621, 3.982, 5.518], [9.497, 1.051, 3.788], [0.765, 4.917, 9.103], [9.403, 10.737, 6.968], [5.961, 1.257, 4.032], [1.064, 8.793, 1.162], [1.445, 4.034, 3.304]], "Ti": [[7.305, 4.3, 2.75], [4.808, 10.721, 10.417], [1.146, 11.139, 4.266]]}}, "structure_relaxed_by_dft": {"cubic_cell_side_angstrom": 11.406, "positions_angstrom": {"Ba": [[2.749, 2.138, 10.449], [6.73, 2.673, 9.981], [7.55, 8.802, 2.099], [7.725, 6.904, 7.458], [1.034, 8.324, 8.255]], "O": [[9.08, 9.03, 5.878], [4.554, 3.519, 8.981], [10.999, 5.06, 3.593], [8.875, 0.328, 5.413], [8.243, 5.789, 2.495], [8.807, 10.094, 0.051], [9.663, 7.674, 3.333], [4.499, 2.253, 5.451], [8.036, 5.315, 9.729], [3.406, 8.202, 4.646], [11.049, 6.267, 9.521], [3.589, 9.985, 6.622], [4.853, 5.622, 4.612], [2.542, 2.062, 7.643], [6.759, 6.898, 0.249], [7.378, 3.994, 0.83], [11.211, 7.402, 5.508], [4.327, 9.061, 9.56], [9.611, 9.47, 8.569], [1.569, 10.816, 8.543], [5.235, 9.473, 3.228], [4.983, 0.69, 2.535], [0.848, 5.577, 7.247], [8.502, 3.001, 3.478], [3.466, 6.797, 7.136], [6.928, 2.436, 5.694], [0.498, 6.989, 1.777], [2.132, 0.667, 5.668], [9.703, 1.351, 1.501], [5.768, 3.191, 3.514], [9.433, 7.083, 0.588], [8.756, 2.804, 7.548], [0.794, 3.96, 10.893], [1.801, 5.784, 4.528], [0.456, 3.019, 2.038], [5.376, 9.366, 0.479], [9.647, 4.983, 6.111], [10.589, 0.603, 7.63], [0.069, 3.226, 8.423], [5.609, 11.236, 5.212], [7.799, 11.055, 7.834], [9.933, 4.654, 0.961], [2.614, 2.693, 3.778], [5.967, 4.828, 7.115], [4.482, 3.686, 0.244], [6.027, 8.355, 5.933], [2.771, 10.951, 3.231], [9.511, 2.997, 10.37], [2.569, 4.941, 2.147], [5.338, 6.418, 9.18], [3.768, 11.378, 0.257], [1.328, 8.309, 10.786], [0.673, 9.344, 3.41], [2.894, 8.934, 1.584], [6.549, 11.3, 10.234], [3.539, 4.337, 6.369], [2.584, 5.334, 9.25], [9.526, 10.383, 3.362], [4.054, 6.744, 0.124], [7.323, 4.76, 4.843], [7.546, 0.695, 3.223], [10.129, 2.369, 5.027], [0.028, 0.702, 3.546], [0.082, 1.34, 10.941], [0.073, 10.268, 0.877], [4.189, 0.372, 8.936], [0.981, 3.648, 5.356], [5.646, 5.404, 2.258], [11.364, 10.273, 5.69], [9.282, 0.537, 9.914], [7.039, 8.612, 9.608]], "Ta": [[8.173, 5.637, 0.081], [4.089, 10.408, 1.976], [3.373, 6.48, 5.318], [8.093, 10.177, 9.59], [10.827, 3.052, 0.39], [8.621, 3.385, 5.529], [10.439, 9.056, 4.431], [2.876, 0.081, 7.558], [10.183, 0.046, 0.235], [2.58, 2.603, 5.803], [5.354, 7.79, 10.573], [4.195, 5.185, 1.195], [4.268, 5.145, 8.237], [10.028, 2.063, 8.669], [10.187, 6.264, 2.182], [11.387, 5.568, 5.598], [4.846, 9.467, 5.207], [5.539, 3.98, 5.454], [9.457, 1.036, 3.713], [0.734, 4.931, 9.128], [9.395, 10.658, 6.884], [5.95, 1.263, 4.005], [1.127, 8.66, 1.102], [1.399, 4.013, 3.312]], "Ti": [[7.219, 4.294, 2.698], [4.83, 10.669, 10.322], [1.211, 11.016, 4.247]]}}, "run_times": ["melt and quench on the learned potential PET-MAD-S 1.6 (with VASP's single points, to correct its pressure), 6 runs (100 to 103 atoms): 7,973 to 13,370 s each on 4 vCPUs (AMD EPYC).", "r²SCAN+rVV10 relaxation in VASP, 6 runs (100 to 103 atoms): 674 to 5,387 s each on 16 vCPUs (AMD EPYC, Intel Xeon).", "r²SCAN response to a field in VASP, 3 runs (100 to 103 atoms): 1,494 to 4,579 s each on 16 vCPUs (AMD EPYC, Intel Xeon).", "r²SCAN+rVV10 force constants in VASP, 3 runs (100 to 103 atoms): 963 to 1,302 s each on 16 vCPUs (AMD EPYC).", "r²SCAN+rVV10 elastic constants in VASP, 5 runs (100 to 103 atoms): 1,063 to 1,698 s each on 16 vCPUs (AMD EPYC, Intel Xeon).", "HSE06 levels in VASP, 3 runs (100 to 103 atoms): 345 to 603 s each on 16 vCPUs (AMD EPYC).", "r²SCAN optical spectrum in VASP, 3 runs (100 to 103 atoms): 1,007 to 1,319 s each on 16 vCPUs (AMD EPYC, Intel Xeon)."]}